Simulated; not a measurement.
{"subject": "A step of wet etching: the Si–O bond of Si(OH)₂F–OSi(OH)₃, attacked in water by NH₂OH, by its O, with 3 further water molecules", "context": "The cluster is a free molecule that stands for one site of SiO₂, with no lattice to hold it. The etchant is met in hydroxylamine strippers. Clusters and etchants are crossed systematically, so this needn't be a workable etch, and one step's rate isn't a film's etch rate.", "cluster_smiles": "O[Si](O)(O)[O:2][Si:1](O)(O)F", "etchant_smiles": "[OH:3]N", "numbered_atoms": "1 is the centre, 2 leaves it, and 3 or an atom like it attacks. Protons on N, O, S and halogens are free to move, so the names are of the starting forms.", "total_charge": 0, "method": {"search": "A learned potential (OrbMol-v2), with a correction for the solvent that we fitted to DFT, searched at random for the complexes, intermediates and saddles, with protons passing directly or by way of the other molecules. It kept only paths on which the named etchant breaks the named bond, though a water may bind the centre too, and which leave the cluster's other bonds whole. So an attack by another of the molecules, on another bond or on a capping group may be faster. Most of that search ran on a quicker network that we taught to copy the potential, which then refined the lowest. All structures are closed shells, so no path by way of radicals, or of the solid's own electrons and holes, was searched.", "structures_and_vibrations": "B3LYP-D4 in PySCF, in a C-PCM continuum of water with SMD's radii (but at least 2 Å for metals), then converged the lowest candidates, followed each saddle downhill to both its ends by relaxations in short steps, and gave the vibrations, by differences of its forces. Its basis is def2-SVP on H to F, and def2-TZVP on heavier atoms without the main groups' f functions, with diffuse functions on N, chalcogens and halogens. Every structure, vibration and energy here is from DFT or beyond. ", "energies": "Final energies are single points by PySCF, in the def2-TZVPD basis with density fitting, in SMD's continuum of water at 25 °C, with SMD18's radii for Br and I and at least 2 Å for each metal. Elements past Kr have def2's scalar-relativistic core potentials, and there is no other relativity, no spin–orbit coupling and no counterpoise correction. The second continuum is C-PCM, with 1.2 times the van der Waals radii (1.32 Å for H, and at least 2.4 Å for metals) and no surface tensions. The values in a vacuum are on the same structures. There most ions with two or more negative charges don't bind their last electrons, which only the basis holds in. CCSD(T) is a composite estimate of its basis limit in a vacuum, with ωB97M-V's solvation energy added: Hartree–Fock in quadruple zeta, MP2's correlation extrapolated from triple and quadruple zeta (both by PySCF), and Psi4's DLPNO-CCSD(T) less its local MP2 in triple zeta, with its normal cut-offs, but for a tight one on pairs and looser ones on triples. The bases are jun-cc-pV(n+d)Z for H, B to F and Al to Cl, cc-pwCVnZ for the d block, and aug-cc-pwCVnZ less its highest diffuse shell for the heavier p block, with core potentials from Cu on. The d block's outer cores and the heavier p block's d shells are correlated, and other cores are frozen. On 14 small reactions of ours, the local approximation was 0.014 eV (0.6% of their mean size) from canonical CCSD(T) on average, and at most 0.04 eV (3%), and bound every complex a little too weakly.", "charges_and_bond_orders": "Charges, Wiberg's bond orders (both in intrinsic atomic orbitals) and frontier levels are ωB97M-V's in SMD. Atoms are numbered by their lines in that point's own structure, and angles are in degrees.", "free_energies": "A free energy adds to each method's energy the zero-point and thermal terms of a rigid rotor and harmonic oscillator, with Grimme's free-rotor entropy for soft modes, at 1 mol/L. Each state is the lowest arrangement that was found for it, with no symmetry number or entropy of conformers, so values are for one bond. Changes of conformer and of hydrogen bonds, the moves of protons away from an intermediate's centre or within the reactants' and products' complexes, and a metal's uptake of water are all taken to be fast.", "barriers_and_rates": "The barrier is the largest rise in free energy along the path, from the separate reactants, their complex, or any intermediate that is reached before that rise's top. B3LYP-D4, with estimated thermal terms, judges which minima off the path are so reached. But where such a minimum seemed deep enough to raise the barrier, and its way in lay within about 30 kJ/mol of that top, ωB97M-V at 25 °C settles it for all methods. Every method's barrier is along the path that is lowest by ωB97M-V, which needn't be its own lowest. Rates are Eyring's, with no tunnelling or recrossing. The continuum is that of pure water at 25 °C at every temperature, which is a rough stand-in for a hot or concentrated bath, and its own entropy is counted in the energy. Bringing molecules together costs a gas's entropy here, so a barrier from the separate reactants probably grows too fast with temperature, by roughly 15 kJ/mol in 100 K, and these rates give no reliable activation energy."}, "known_errors": "These calculations missed their check against measurements, in every method. On 31 measured rates of molecules in water, ωB97M-V's barriers are 13 kJ/mol (17%) off on average, which is over a hundredfold in rate. It orders 49 of 53 clearly different pairs of molecules' rates rightly, but its differences are about as far off as the measured ones are large. Against 19 etch rates of Si, Ge and their compounds, each taken as one site's barrier, it's 27 kJ/mol (30%) off, and orders only 16 of 21 clear pairs rightly, so it doesn't predict selectivities. Its 22 activation energies are 30 kJ/mol (51%) too low on average. No molecule tested an oxidation, fluoride's attack on Si, or any bond of Si or Ge but Si–O, and nothing tested HfO₂, ZrO₂, a low-k film or any III–V compound but AlN. For Si–O bonds, ωB97M-V's barriers are 13 kJ/mol (19%) too high on average for four methylsiloxanes with H₃O⁺ and OH⁻, but 30 (30%) too low against six etch rates of silica. In our own tests, three new searches in place of the one, with an earlier and less thorough way of following them up, moved 102 barriers by 4 kJ/mol (6%) on average, 13 of them by over 10, and by at most 26. Converging and vibrating the structures again in a triple-zeta basis on every atom moved 21 smaller cases' barriers by 1.2 kJ/mol (1.4%) on average, and by at most 4. The forces leave out the grid's response. Adding it, on a finer grid, moved 34 structures' free energies by 0.3 kJ/mol on average (0.4% of a typical barrier), and by at most 3.", "separate_reactants": {"about": "The zero of every level is the cluster alone at 1 mol/L, and the etchant together with its waters at 1 mol/L, each in the continuum.", "cluster": {"centre": "Si6", "centre's_charge": 2.04, "centre's_neighbours": [{"atoms": "Si6–O5", "group": "O(Si), which leaves", "length_ang": 1.609, "bond_order": 0.73, "charge": -1.03, "hydrogen_bonds_accepted": 0}, {"atoms": "Si6–O7", "group": "OH", "length_ang": 1.621, "bond_order": 0.78, "charge": -0.91, "hydrogen_bonds_accepted": 0, "angle_from_the_leaving_atom": 114}, {"atoms": "Si6–O8", "group": "OH", "length_ang": 1.618, "bond_order": 0.78, "charge": -0.91, "hydrogen_bonds_accepted": 0, "angle_from_the_leaving_atom": 109}, {"atoms": "Si6–F9", "group": "F", "length_ang": 1.608, "bond_order": 0.63, "charge": -0.58, "hydrogen_bonds_accepted": 0, "angle_from_the_leaving_atom": 106}], "highest_filled_eV": -11.588, "lowest_empty_eV": 0.46, "imaginary_modes_counted_as_real_per_cm": ["20i"]}, "etchant_with_its_waters": {"molecules": "H₃NO + 3 H₂O", "highest_filled_eV": -10.059}}, "mechanism": "associative: the centre takes a new group, and the bond breaks afterwards", "lowest_path_found": [{"point": "the reactants' complex", "molecules": "Si₂H₅O₆F + H₃NO + 3 H₂O", "free_energy_at_25_C_kJ_per_mol": {"ωB97M-V": 8.2, "PBE0-D3(BJ)": -6.3, "r²SCAN-D4": -9.1, "LC-ωPBE-D3(BJ)": 4.8, "ωB97M-V in C-PCM": 10.4}, "energy_without_thermal_terms_by_ωB97M-V_kJ_per_mol": -70.3, "centre": "Si6", "centre's_charge": 2.0, "centre's_neighbours": [{"atoms": "Si6–O5", "group": "O(Si), which leaves", "length_ang": 1.628, "bond_order": 0.71, "charge": -1.03, "hydrogen_bonds_accepted": 0}, {"atoms": "Si6–O7", "group": "OH", "length_ang": 1.617, "bond_order": 0.79, "charge": -0.94, "hydrogen_bonds_accepted": 1, "angle_from_the_leaving_atom": 111}, {"atoms": "Si6–O8", "group": "OH", "length_ang": 1.619, "bond_order": 0.79, "charge": -0.94, "hydrogen_bonds_accepted": 0, "angle_from_the_leaving_atom": 112}, {"atoms": "Si6–F9", "group": "F", "length_ang": 1.606, "bond_order": 0.63, "charge": -0.59, "hydrogen_bonds_accepted": 0, "angle_from_the_leaving_atom": 105}]}, {"point": "saddle 1", "what": "Between the two ends of its descents, Si6–O10 forms.", "unstable_mode_per_cm": "170i", "that_mode_mostly_changes": ["Si6–O10"], "free_energy_at_25_C_kJ_per_mol": {"ωB97M-V": 26.4, "PBE0-D3(BJ)": 22.4, "r²SCAN-D4": 18.1, "LC-ωPBE-D3(BJ)": 27.7, "ωB97M-V in C-PCM": 29.1}, "energy_without_thermal_terms_by_ωB97M-V_kJ_per_mol": -58.6, "centre": "Si6", "centre's_charge": 1.96, "centre's_neighbours": [{"atoms": "Si6–O5", "group": "O(Si), which leaves", "length_ang": 1.625, "bond_order": 0.72, "charge": -1.02, "hydrogen_bonds_accepted": 0}, {"atoms": "Si6–O7", "group": "OH", "length_ang": 1.639, "bond_order": 0.76, "charge": -0.91, "hydrogen_bonds_accepted": 0, "angle_from_the_leaving_atom": 118}, {"atoms": "Si6–O8", "group": "OH", "length_ang": 1.654, "bond_order": 0.7, "charge": -0.88, "hydrogen_bonds_accepted": 1, "angle_from_the_leaving_atom": 115}, {"atoms": "Si6–F9", "group": "F", "length_ang": 1.64, "bond_order": 0.57, "charge": -0.62, "hydrogen_bonds_accepted": 0, "angle_from_the_leaving_atom": 100}, {"atoms": "Si6–O10", "group": "O(N)", "length_ang": 2.328, "bond_order": 0.21, "charge": -0.65, "hydrogen_bonds_accepted": 1, "angle_from_the_leaving_atom": 84}]}, {"point": "intermediate 1", "what": "an adduct", "molecules": "Si₂H₈NO₇F + 3 H₂O", "free_energy_at_25_C_kJ_per_mol": {"ωB97M-V": 5.8, "PBE0-D3(BJ)": 5.0, "r²SCAN-D4": -1.6, "LC-ωPBE-D3(BJ)": 5.8, "ωB97M-V in C-PCM": 10.7}, "energy_without_thermal_terms_by_ωB97M-V_kJ_per_mol": -82.2, "centre": "Si6", "centre's_charge": 1.92, "centre's_neighbours": [{"atoms": "Si6–O5", "group": "O(Si), which leaves", "length_ang": 1.656, "bond_order": 0.67, "charge": -1.03, "hydrogen_bonds_accepted": 0}, {"atoms": "Si6–O7", "group": "OH", "length_ang": 1.67, "bond_order": 0.71, "charge": -0.91, "hydrogen_bonds_accepted": 0, "angle_from_the_leaving_atom": 116}, {"atoms": "Si6–O8", "group": "OH", "length_ang": 1.677, "bond_order": 0.68, "charge": -0.89, "hydrogen_bonds_accepted": 1, "angle_from_the_leaving_atom": 118}, {"atoms": "Si6–F9", "group": "F", "length_ang": 1.703, "bond_order": 0.51, "charge": -0.65, "hydrogen_bonds_accepted": 0, "angle_from_the_leaving_atom": 93}, {"atoms": "Si6–O10", "group": "O(N)", "length_ang": 1.859, "bond_order": 0.44, "charge": -0.6, "hydrogen_bonds_accepted": 1, "angle_from_the_leaving_atom": 93}]}, {"point": "saddle 2", "what": "Between the two ends of its descents, H20 moves from O12 to O13, H23 moves from N11 to O12 and H26 moves from O13 to O5.", "unstable_mode_per_cm": "505i", "that_mode_mostly_changes": ["O13–H26", "O5–H26"], "free_energy_at_25_C_kJ_per_mol": {"ωB97M-V": 66.1, "PBE0-D3(BJ)": 64.5, "r²SCAN-D4": 53.2, "LC-ωPBE-D3(BJ)": 65.9, "ωB97M-V in C-PCM": 73.1}, "energy_without_thermal_terms_by_ωB97M-V_kJ_per_mol": -3.2, "note": "By ωB97M-V, with the thermal terms, it lies under a neighbouring minimum, and so is no barrier from that side.", "centre": "Si6", "centre's_charge": 1.91, "centre's_neighbours": [{"atoms": "Si6–O5", "group": "OH(Si), which leaves", "length_ang": 1.867, "bond_order": 0.41, "charge": -0.91, "hydrogen_bonds_accepted": 0}, {"atoms": "Si6–O7", "group": "OH", "length_ang": 1.659, "bond_order": 0.73, "charge": -0.91, "hydrogen_bonds_accepted": 0, "angle_from_the_leaving_atom": 91}, {"atoms": "Si6–O8", "group": "OH", "length_ang": 1.665, "bond_order": 0.71, "charge": -0.89, "hydrogen_bonds_accepted": 1, "angle_from_the_leaving_atom": 87}, {"atoms": "Si6–F9", "group": "F", "length_ang": 1.69, "bond_order": 0.52, "charge": -0.63, "hydrogen_bonds_accepted": 0, "angle_from_the_leaving_atom": 178}, {"atoms": "Si6–O10", "group": "O(N)", "length_ang": 1.695, "bond_order": 0.63, "charge": -0.63, "hydrogen_bonds_accepted": 1, "angle_from_the_leaving_atom": 85}], "other_changing_bonds": [{"atoms": "O5–H26", "length_ang": 1.172, "bond_order": 0.45}, {"atoms": "O12–H20", "length_ang": 1.6, "bond_order": 0.16}, {"atoms": "O13–H26", "length_ang": 1.249, "bond_order": 0.38}]}, {"point": "intermediate 2", "what": "an adduct", "molecules": "Si₂H₈NO₇F + 3 H₂O", "free_energy_at_25_C_kJ_per_mol": {"ωB97M-V": 66.6, "PBE0-D3(BJ)": 68.5, "r²SCAN-D4": 58.5, "LC-ωPBE-D3(BJ)": 69.0, "ωB97M-V in C-PCM": 70.7}, "energy_without_thermal_terms_by_ωB97M-V_kJ_per_mol": -7.1, "centre": "Si6", "centre's_charge": 1.92, "centre's_neighbours": [{"atoms": "Si6–O5", "group": "OH(Si), which leaves", "length_ang": 1.881, "bond_order": 0.39, "charge": -0.87, "hydrogen_bonds_accepted": 0}, {"atoms": "Si6–O7", "group": "OH", "length_ang": 1.656, "bond_order": 0.73, "charge": -0.91, "hydrogen_bonds_accepted": 0, "angle_from_the_leaving_atom": 87}, {"atoms": "Si6–O8", "group": "OH", "length_ang": 1.66, "bond_order": 0.71, "charge": -0.89, "hydrogen_bonds_accepted": 0, "angle_from_the_leaving_atom": 86}, {"atoms": "Si6–F9", "group": "F", "length_ang": 1.693, "bond_order": 0.53, "charge": -0.63, "hydrogen_bonds_accepted": 0, "angle_from_the_leaving_atom": 178}, {"atoms": "Si6–O10", "group": "O(N)", "length_ang": 1.69, "bond_order": 0.64, "charge": -0.63, "hydrogen_bonds_accepted": 1, "angle_from_the_leaving_atom": 85}]}, {"point": "saddle 3", "what": "Between the two ends of its descents, Si6–O5 breaks.", "unstable_mode_per_cm": "126i", "that_mode_mostly_changes": ["O5–Si6"], "free_energy_at_25_C_kJ_per_mol": {"ωB97M-V": 70.3, "PBE0-D3(BJ)": 73.1, "r²SCAN-D4": 65.5, "LC-ωPBE-D3(BJ)": 75.9, "ωB97M-V in C-PCM": 75.7}, "energy_without_thermal_terms_by_ωB97M-V_kJ_per_mol": -2.2, "centre": "Si6", "centre's_charge": 1.95, "centre's_neighbours": [{"atoms": "Si6–O5", "group": "OH(Si), which leaves", "length_ang": 2.229, "bond_order": 0.22, "charge": -0.88, "hydrogen_bonds_accepted": 0}, {"atoms": "Si6–O7", "group": "OH", "length_ang": 1.632, "bond_order": 0.78, "charge": -0.9, "hydrogen_bonds_accepted": 0, "angle_from_the_leaving_atom": 83}, {"atoms": "Si6–O8", "group": "OH", "length_ang": 1.643, "bond_order": 0.73, "charge": -0.88, "hydrogen_bonds_accepted": 1, "angle_from_the_leaving_atom": 82}, {"atoms": "Si6–F9", "group": "F", "length_ang": 1.643, "bond_order": 0.57, "charge": -0.61, "hydrogen_bonds_accepted": 0, "angle_from_the_leaving_atom": 178}, {"atoms": "Si6–O10", "group": "O(N)", "length_ang": 1.669, "bond_order": 0.66, "charge": -0.63, "hydrogen_bonds_accepted": 1, "angle_from_the_leaving_atom": 81}]}, {"point": "the products' complex", "molecules": "SiH₄NO₃F + SiH₄O₄ + 3 H₂O", "free_energy_at_25_C_kJ_per_mol": {"ωB97M-V": 36.3, "PBE0-D3(BJ)": 28.0, "r²SCAN-D4": 24.7, "LC-ωPBE-D3(BJ)": 36.8, "ωB97M-V in C-PCM": 35.9}, "energy_without_thermal_terms_by_ωB97M-V_kJ_per_mol": -31.5, "centre": "Si6", "centre's_charge": 2.0, "centre's_neighbours": [{"atoms": "Si6–O5", "group": "OH(Si), which leaves", "length_ang": 3.753, "bond_order": 0, "charge": -0.91, "hydrogen_bonds_accepted": 1}, {"atoms": "Si6–O7", "group": "OH", "length_ang": 1.611, "bond_order": 0.79, "charge": -0.91, "hydrogen_bonds_accepted": 1}, {"atoms": "Si6–O8", "group": "OH", "length_ang": 1.611, "bond_order": 0.81, "charge": -0.93, "hydrogen_bonds_accepted": 0}, {"atoms": "Si6–F9", "group": "F", "length_ang": 1.602, "bond_order": 0.63, "charge": -0.58, "hydrogen_bonds_accepted": 0}, {"atoms": "Si6–O10", "group": "O(N)", "length_ang": 1.656, "bond_order": 0.68, "charge": -0.66, "hydrogen_bonds_accepted": 0}]}], "barrier": {"at_25_C_kJ_per_mol": {"ωB97M-V": 70.3, "PBE0-D3(BJ)": 79.4, "r²SCAN-D4": 74.5, "LC-ωPBE-D3(BJ)": 75.9, "ωB97M-V in C-PCM": 75.7}, "range_over_the_methods_kJ_per_mol": 9.1, "that_range_as_percent_of_ωB97M-V's_barrier": 13, "by_ωB97M-V_it_runs": "from the separate reactants to saddle 3", "its_parts_by_ωB97M-V_kJ_per_mol": {"energy_in_a_vacuum": -7.9, "the_continuum": 5.7, "zero_point_energy": 11.5, "thermal_enthalpy": -4.5, "minus_T_times_entropy": 65.5}, "the_same_rise_by_the_structures'_B3LYP-D4_kJ_per_mol": 72.0}, "rates": [{"celsius": 25, "barrier_by_ωB97M-V_kJ_per_mol": 70.3, "log10_of_the_rate_per_second_with_1_mol_per_L_of_etchant": {"ωB97M-V": 0.5, "PBE0-D3(BJ)": -1.1, "r²SCAN-D4": -0.3, "LC-ωPBE-D3(BJ)": -0.5, "ωB97M-V in C-PCM": -0.5}, "log10_of_the_dilute_rate_constant_from_the_separate_reactants_by_ωB97M-V_L_per_mol_s": 0.5}, {"celsius": 80, "barrier_by_ωB97M-V_kJ_per_mol": 82.4, "log10_of_the_rate_per_second_with_1_mol_per_L_of_etchant": {"ωB97M-V": 0.7, "PBE0-D3(BJ)": 0.3, "r²SCAN-D4": 1.4, "LC-ωPBE-D3(BJ)": -0.2, "ωB97M-V in C-PCM": -0.1}}], "another_path": {"mechanism": "associative: the centre takes a new group, and the bond breaks afterwards", "points": ["the reactants' complex", "saddle 1", "intermediate 1", {"point": "saddle 4", "what": "Between the two ends of its descents, Si6–O5 breaks.", "unstable_mode_per_cm": "75i", "that_mode_mostly_changes": ["O5–Si6"], "free_energy_at_25_C_kJ_per_mol": {"ωB97M-V": 73.6, "PBE0-D3(BJ)": 67.9, "r²SCAN-D4": 60.0, "LC-ωPBE-D3(BJ)": 74.8, "ωB97M-V in C-PCM": 74.9}, "energy_without_thermal_terms_by_ωB97M-V_kJ_per_mol": -5.7, "centre": "Si6", "centre's_charge": 1.96, "centre's_neighbours": [{"atoms": "Si6–O5", "group": "O(Si), which leaves", "length_ang": 2.568, "bond_order": 0.13, "charge": -1.05, "hydrogen_bonds_accepted": 2}, {"atoms": "Si6–O7", "group": "OH", "length_ang": 1.613, "bond_order": 0.81, "charge": -0.92, "hydrogen_bonds_accepted": 0, "angle_from_the_leaving_atom": 82}, {"atoms": "Si6–O8", "group": "OH", "length_ang": 1.616, "bond_order": 0.8, "charge": -0.92, "hydrogen_bonds_accepted": 0, "angle_from_the_leaving_atom": 84}, {"atoms": "Si6–F9", "group": "F", "length_ang": 1.624, "bond_order": 0.58, "charge": -0.61, "hydrogen_bonds_accepted": 0, "angle_from_the_leaving_atom": 173}, {"atoms": "Si6–O10", "group": "O(N)", "length_ang": 1.689, "bond_order": 0.65, "charge": -0.62, "hydrogen_bonds_accepted": 0, "angle_from_the_leaving_atom": 80}]}, "the products' complex"], "barrier_at_25_C_kJ_per_mol": {"ωB97M-V": 73.6, "PBE0-D3(BJ)": 74.1, "r²SCAN-D4": 69.0, "LC-ωPBE-D3(BJ)": 74.8, "ωB97M-V in C-PCM": 74.9}}, "net_reaction": {"about": "That bond's reaction with the neutral reagent, between separate molecules in the continuum with no explicit water, each at 1 mol/L but for water, which is pure. Against eight measured equilibria, ωB97M-V's net reactions are 28 kJ/mol (109%) too favourable for the four in which HF replaces a borate's OH, and 6 (47%) off on average for the rest.", "smiles": "NO + O[Si](O)(O)O[Si](O)(O)F >> NO[Si](O)(O)F + O[Si](O)(O)O", "free_energy_at_25_C_kJ_per_mol": {"ωB97M-V": 17.3, "PBE0-D3(BJ)": 19.2, "r²SCAN-D4": 16.4, "LC-ωPBE-D3(BJ)": 21.2, "CCSD(T)": 18.0, "ωB97M-V in C-PCM": 21.0}, "energy_without_thermal_terms_by_ωB97M-V_kJ_per_mol": 21.6}, "other_saddles_or_held_points": {"about": "These are the structures' own B3LYP-D4 energies, with no thermal terms, above the reactants' complex. None is on the paths above.", "list": [{"between": ["the reactants' complex", "an adduct"], "is_a_saddle": true, "energy_kJ_per_mol": 40.7, "changing_bonds_ang": ["Si–N 2.94"]}]}, "starts_in_the_search": 10444, "series": ["Si–OSi(OH)₃, with OH or F on the centre, in which what changes is the number of F groups on the centre", "M(OH)₂F–OM(OH)₃, in which what changes is the element M", "Si(OH)₂F–OSi(OH)₃ with each etchant"], "structures_ang": {"the separate cluster": ["O -1.373 -2.008 1.056", "Si -1.193 -0.834 -0.059", "O -0.459 -1.336 -1.431", "O -2.723 -0.322 -0.278", "O -0.245 0.373 0.488", "Si 1.176 1.127 0.499", "O 1.483 1.993 -0.837", "O 2.341 0.025 0.709", "F 1.125 2.130 1.755", "H -0.593 -2.498 1.358", "H -0.848 -2.066 -1.935", "H -2.898 0.391 -0.910", "H 0.929 2.752 -1.075", "H 3.277 0.275 0.660"], "the reactants' complex": ["O -2.320 -1.203 -2.608", "Si -1.259 -1.163 -1.367", "O -1.171 -2.695 -0.847", "O -1.740 -0.197 -0.136", "O 0.190 -0.615 -1.909", "Si 1.636 -0.086 -1.381", "O 1.968 -0.656 0.096", "O 1.784 1.520 -1.524", "F 2.714 -0.713 -2.393", "O 0.917 0.514 2.057", "N -0.311 -0.084 2.334", "O 0.681 2.710 0.618", "O 0.949 -3.147 0.738", "O -1.750 2.405 -0.556", "H -2.544 -0.380 -3.067", "H -0.410 -2.940 -0.252", "H -1.798 0.793 -0.298", "H 1.550 -0.178 0.931", "H 1.429 2.074 -0.777", "H 0.750 1.948 1.272", "H -0.837 0.470 3.025", "H -0.181 -1.028 2.730", "H -0.900 -0.174 1.471", "H 1.054 3.492 1.051", "H 1.513 -3.878 0.444", "H 1.458 -2.327 0.533", "H -0.913 2.659 -0.093", "H -2.457 2.881 -0.095"], "saddle 1": ["O -0.455 -1.073 2.297", "Si 0.459 0.252 2.064", "O 1.660 0.031 0.970", "O 1.069 0.574 3.544", "O -0.454 1.495 1.516", "Si -1.172 2.221 0.253", "O -0.449 3.547 -0.385", "O -2.080 1.219 -0.699", "F -2.375 3.017 1.033", "O 0.520 1.221 -0.994", "N 0.113 0.493 -2.105", "O -1.823 -1.574 0.035", "O 2.428 -2.482 0.197", "O 0.355 -2.263 -1.535", "H -1.006 -1.341 1.510", "H 1.367 0.426 0.081", "H 1.734 1.273 3.631", "H 0.298 3.307 -0.958", "H -3.026 1.423 -0.771", "H 0.363 -2.937 -2.231", "H 0.588 0.824 -2.957", "H -0.908 0.607 -2.225", "H -2.015 -0.667 -0.276", "H -1.109 -1.895 -0.564", "H 2.271 -3.110 0.919", "H 0.300 -0.532 -1.984", "H 1.128 -2.461 -0.943", "H 2.219 -1.595 0.577"], "intermediate 1": ["O -1.664 2.331 -2.069", "Si -0.751 1.437 -1.044", "O -0.275 2.367 0.206", "O 0.515 0.927 -1.951", "O -1.600 0.151 -0.537", "Si -1.599 -1.286 0.286", "O -1.872 -2.652 -0.635", "O -1.121 -1.259 1.893", "F -3.242 -1.154 0.711", "O 0.211 -1.576 -0.025", "N 0.559 -1.796 -1.355", "O 0.251 1.081 2.529", "O 2.336 -0.216 1.175", "O 2.957 1.267 -1.012", "H -2.521 2.658 -1.758", "H -0.080 1.938 1.080", "H 0.593 -0.879 -1.864", "H -2.805 -2.851 -0.801", "H -1.871 -1.243 2.507", "H -0.260 0.243 2.441", "H 1.489 -2.235 -1.387", "H -0.128 -2.432 -1.796", "H -0.020 1.478 3.370", "H 1.856 0.359 1.805", "H 1.608 -0.747 0.779", "H 2.813 0.777 -0.158", "H 3.173 2.176 -0.754", "H 1.445 1.137 -1.637"], "saddle 2": ["O 2.064 0.178 2.292", "Si 1.498 -1.182 1.616", "O 2.691 -2.119 1.008", "O 0.729 -2.031 2.782", "O 0.406 -0.808 0.422", "Si 0.628 -0.215 -1.334", "O -0.280 -1.484 -1.896", "O 2.270 -0.344 -1.086", "F 0.807 0.388 -2.903", "O -0.155 1.186 -0.790", "N -0.965 1.979 -1.669", "O -3.179 0.565 -0.936", "O -1.932 -0.633 1.026", "O 0.690 2.345 1.546", "H 1.576 1.024 2.088", "H 3.005 -1.785 0.146", "H 0.443 -2.936 2.588", "H -0.565 -2.121 -1.226", "H 2.821 -0.078 -1.836", "H -2.445 -0.199 0.263", "H -0.473 2.029 -2.568", "H -0.919 2.919 -1.265", "H -2.465 1.134 -1.354", "H -3.452 -0.056 -1.629", "H -2.313 -1.517 1.152", "H -0.722 -0.737 0.733", "H 0.310 1.982 0.711", "H -0.073 2.515 2.120"], "intermediate 2": ["O 1.998 -0.071 2.400", "Si 1.381 -1.376 1.674", "O 2.518 -2.370 1.063", "O 0.504 -2.204 2.770", "O 0.352 -0.892 0.443", "Si 0.683 -0.223 -1.283", "O -0.266 -1.456 -1.850", "O 2.292 -0.437 -0.939", "F 0.973 0.433 -2.818", "O -0.066 1.180 -0.709", "N -0.805 2.037 -1.590", "O -3.113 0.610 -1.155", "O -2.087 -0.737 0.921", "O 0.860 2.221 1.662", "H 1.590 0.819 2.193", "H 2.906 -2.026 0.237", "H 0.176 -3.087 2.542", "H -0.399 -1.448 -2.809", "H 2.908 -0.162 -1.634", "H -2.525 -0.243 0.169", "H -0.246 2.145 -2.444", "H -0.784 2.947 -1.119", "H -3.857 1.193 -0.942", "H -2.368 1.219 -1.430", "H -2.501 -1.614 0.939", "H -0.689 -0.851 0.665", "H 0.454 1.926 0.814", "H 0.113 2.468 2.230"], "saddle 3": ["O 1.254 0.690 3.492", "Si 1.465 -0.130 2.095", "O 3.013 0.021 1.598", "O 1.006 -1.646 2.455", "O 0.535 0.469 0.862", "Si 0.732 0.499 -1.358", "O 0.320 2.068 -1.181", "O 2.251 -0.018 -1.007", "F 0.819 0.525 -2.999", "O -0.421 -0.699 -1.202", "N -1.524 -0.703 -2.125", "O -3.032 1.406 -1.139", "O -1.986 0.837 1.311", "O 0.029 -2.960 0.330", "H 1.611 1.588 3.559", "H 3.081 0.013 0.618", "H 0.671 -2.202 1.699", "H 0.225 2.396 -0.275", "H 2.819 -0.219 -1.767", "H -2.406 1.102 0.449", "H -2.065 -1.523 -1.833", "H -1.135 -0.938 -3.046", "H -2.691 2.253 -1.463", "H -2.526 0.713 -1.645", "H -2.139 1.581 1.913", "H -0.455 0.601 1.064", "H -0.137 -2.209 -0.283", "H 0.685 -3.514 -0.121"], "the products' complex": ["O 0.492 -2.581 0.263", "Si 1.404 -1.475 1.096", "O 2.080 -2.143 2.427", "O 2.684 -0.958 0.246", "O 0.376 -0.270 1.454", "Si -1.866 -0.379 -1.554", "O -0.628 0.641 -1.701", "O -1.377 -1.913 -1.545", "F -2.869 -0.243 -2.797", "O -2.861 0.019 -0.292", "N -2.285 -0.125 1.017", "O -0.572 3.009 -0.677", "O 2.039 0.094 -2.120", "O 0.968 2.411 1.462", "H 0.898 -3.429 0.024", "H 1.494 -2.459 3.132", "H 2.500 -0.542 -0.642", "H -0.661 1.581 -1.313", "H -0.675 -2.199 -0.905", "H 1.080 0.305 -2.030", "H -0.616 -0.285 1.258", "H -2.813 -0.885 1.458", "H -0.016 2.865 0.135", "H -1.432 3.315 -0.352", "H -2.556 0.732 1.510", "H 2.468 0.944 -2.302", "H 0.837 1.434 1.490", "H 1.908 2.535 1.258"], "saddle 4": ["O 1.080 -1.341 2.436", "Si 1.256 -1.542 0.817", "O 2.895 -1.580 0.630", "O 0.633 -3.011 0.336", "O 0.472 -0.454 -0.041", "Si -1.898 -0.714 -0.996", "O -2.298 -0.019 0.404", "O -1.506 -2.280 -1.072", "F -3.350 -0.723 -1.722", "O -1.204 0.266 -2.183", "N 0.163 0.510 -2.320", "O 0.323 3.196 -1.646", "O 0.624 2.066 0.858", "O -0.859 0.588 2.644", "H 0.364 -0.714 2.690", "H 3.243 -1.860 -0.230", "H 0.796 -3.813 0.854", "H -1.682 0.125 1.162", "H -0.741 -2.642 -0.558", "H 0.636 1.126 0.511", "H 0.635 0.062 -1.453", "H 0.298 1.552 -2.283", "H 0.394 2.925 -0.697", "H -0.538 3.636 -1.721", "H 0.484 0.115 -3.213", "H 1.530 2.241 1.155", "H -0.369 1.349 2.256", "H -1.383 0.936 3.381"]}, "run_times": ["search by a learned potential (OrbMol-v2) plus a model of solvation (28 atoms): 733 s on 32 vCPUs (AMD EPYC).", "convergence of saddles, with the descents to their ends, by B3LYP-D4 in C-PCM water, in PySCF, 7 runs (28 atoms): 90 to 889 s each on 16 vCPUs (AMD EPYC, Intel Xeon).", "relaxation of the lowest candidates by B3LYP-D4 in C-PCM water, in PySCF, 4 runs (28 atoms): 413 to 599 s each on 16 vCPUs (AMD EPYC, Intel Xeon).", "vibrations by B3LYP-D4 in C-PCM water, in PySCF, 8 runs (28 atoms): 531 to 866 s each on 32 vCPUs (AMD EPYC).", "def2-TZVPD single points in PySCF, in four functionals in SMD water, and in ωB97M-V also in C-PCM and a vacuum, 8 runs (28 atoms): 462 to 1,058 s each on 8 vCPUs (AMD EPYC, Intel Xeon).", "search by a learned potential (OrbMol-v2) plus a model of solvation, 2 runs (14 atoms): 110 to 363 s each on 16 vCPUs (AMD EPYC, Intel Xeon).", "relaxation of the lowest candidates by B3LYP-D4 in C-PCM water, in PySCF (14 atoms): 283 s on 8 vCPUs (AMD EPYC).", "vibrations by B3LYP-D4 in C-PCM water, in PySCF (14 atoms): 184 s on 16 vCPUs (AMD EPYC).", "relaxation of the lowest candidates by B3LYP-D4 in C-PCM water, in PySCF, 4 runs (5 to 14 atoms): 22 to 138 s each on 4 vCPUs (AMD EPYC).", "vibrations by B3LYP-D4 in C-PCM water, in PySCF, 4 runs (5 to 14 atoms): 15 to 194 s each on 4 vCPUs (AMD EPYC, Intel Xeon).", "search by a learned potential (OrbMol-v2) plus a model of solvation, 3 runs (5 to 10 atoms): 72 to 208 s each on 4 vCPUs (AMD EPYC).", "def2-TZVPD single points in PySCF, in four functionals in SMD water, and in ωB97M-V also in C-PCM and a vacuum, 5 runs (5 to 14 atoms): 28 to 247 s each on 4 vCPUs (AMD EPYC, Intel Xeon)."]}